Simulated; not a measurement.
{"title": "A matched pair for the selective deposition of Ni: NiCp₂, with no inhibitor, on H-terminated Si and on SiO₂", "precursor": "NiCp₂ [bis(cyclopentadienyl)nickel]", "co-reactant": "H₂ [hydrogen]", "series": ["Selective deposition: NiCp₂ [bis(cyclopentadienyl)nickel], with no inhibitor, on two surfaces. The first is each member in turn, and the second is amorphous SiO₂ with 4.1 OH per nm²", "Selective deposition: each precursor, with no inhibitor, on two surfaces. The first is Si(100)-(2×1), with one H on each dimer atom, and the second is amorphous SiO₂ with 4.1 OH per nm²"], "method": "Plane-wave PAW DFT, on periodic slabs. Learned potentials quenched any glass and proposed the poses and paths, and r²SCAN+rVV10 refined the lowest, so it gives the structures, bond lengths and charges. The other functionals' energies are single points on those structures, with hybrids only where the slab has a gap. A lower pose or path may exist, and only a few sorts of first reaction were searched.", "known_errors": "Such calculations failed our test of whether they predict a measured selectivity. A kinetic rule, which we fixed beforehand, turned their energies into a call of growth on one surface, on the other, or with no selectivity. It was right for 22 of 50 published cases (44%), where always saying “no selectivity” is right for 25. Of the 25 selective cases it got 6 and had 3 backwards, and it called 9 of the other 25 selective. Where all the functionals agreed it was right for 19 of 38. On 24 further cases it got 11, as does that same guess. This tests the slabs, the energies and that rule together, and says nothing of any one energy's accuracy. The simpler comparisons of rates that are given here weren't tested themselves, and neither they nor the methods' agreement should be read as a forecast of whether or where a film grows. Each surface is one small, ideal patch, which is taken to stay as it is. A rate is that of the most reactive site that was found, however scarce, so a face with few such sites can seem as reactive as one with many. Steps, grain boundaries, dirt, later reactions, the precursor's decomposition in the gas and the growth of nuclei are left out, so a ratio of first steps' rates isn't a film's selectivity. This method's transition states missed our check against measurements: r²SCAN+rVV10 put 18 of 19, mostly of small molecules on silicon and metals, lower against the gas than experiments do, and was off by 0.38 eV on average (76% of their mean size, or 3.7 decades in a rate at 250 °C), and rev-vdW-DF2 by 0.30 eV (59%). A second check judged r²SCAN+rVV10's mean errors by pass marks that we fixed beforehand. Its measurements are mostly of small molecules, and its desorptions mostly of weakly bound ones, near 200 K. The 55 free-energy barriers to desorption from metals were 22% off, mostly too high, which passes, but is no better than guessing one value for all (rev-vdW-DF2 was 30% off, mostly too low, and misses). Without Au and Ag r²SCAN+rVV10's error is 32%, which would miss. The 31 on bare oxides and graphite were 18% off, which passes (rev-vdW-DF2 was 29% off, and misses). The 20 prefactors of desorption were 1.5 decades off, mostly too high, which only just passes, but is no better than guessing one value for all. The 16 free-energy barriers to a first reaction on metals were 26% off, mostly too low, which misses (rev-vdW-DF2 was 26% off, mostly too low, and misses). The 14 free-energy barriers to a layer's decomposition on metals were 51% off, mostly too high, which misses, and is no better than guessing one value for all (rev-vdW-DF2 was 50% off, and misses). The worst was four times too high, in a perfect layer that left its fragments no free site, and 3 more layers gave no value. The 10 chances that a precursor reacts at a collision were 4.2 decades off, too high in 8, which misses, and is no better than guessing one value for all (rev-vdW-DF2 was 4.0 decades off, too high in 8, and misses). About half of those references are our estimates from the dose that saturates a face, whereas the calculation is for its best site. The 12 chances that H₂ or CH₄ reacts at a collision with a metal were 1.6 decades off, too high in 12, which passes (rev-vdW-DF2 was 1.0 decades off, too high in 10, and passes). The 43 full layers' densities were 27% off, which misses. On metals the outcome was right for 42 of 43 molecules that react on heating, and 18 of 27 that leave whole, which misses. Another 5 of its slowest cases hadn't ended. No rate was checked for a precursor of Mo, Ru or Hf, on a native oxide, or for any precursor on a layer. Our H-terminated Si(100) is taken to keep all its H, but a dimer's loss of H₂ costs only 2.2 eV on average in r²SCAN+rVV10. So a hot face has some bare dimers, whose reactions are left out, and can outweigh those that are given. The SiO₂ slab isn't in its lowest form. The values here count from the slab as it was prepared, unless they say otherwise.", "definitions": "Energies are electronic ones, in eV, with no zero-point term. A binding energy, a top and a reaction energy count from the surface and the molecule apart, and are negative where they lie lower. A reaction's top is its highest saddle, or what stands in for one, and its products may lie higher still. Its barrier is that top above the whole molecule's bound state, as it's given. No barrier was searched between that state and the gas or a path's start, so the desorption barrier is taken as the binding's size. A reaction's values are those of the site where its path was followed, and its product may lie lower at another. A table of the fastest reaction's rates takes each method's own fastest at each temperature. A star marks what is bound to the surface, and ·H a molecule or ligand that has taken up a hydrogen.", "rates": {"about": "Rates are by transition-state theory, from each named method's energies on r²SCAN+rVV10's structures, with a value for each temperature. The spread is the range of the methods' logarithms. rev-vdW-DF2 and optB88-vdW are close kin, so their agreement shows little. Gases are ideal, with their translation, rigid rotation, symmetry number and spin. Calculated vibrations are r²SCAN+rVV10's harmonic ones, of the whole molecule and of the surface's light atoms that it engages. A small imaginary one counts as real, and any under 50 cm⁻¹ is raised to that. Estimated vibrations come from a rule of ours, which turns a gas's rigid motions into soft vibrations and is fitted to calculated ones, so their prefactors are only typical ones. On 919 calculated states, most of them outside that fit, it misses the free energy's thermal part by 12% on average (about 13-fold in a rate at 280 °C), and by far more with bulky ligands, so it's shifted to match a like calculated state where there is one. Every site is taken to cover 0.2 nm², to match the calculated one, to ignore its neighbours and to trap each molecule that strikes it while it's empty. Desorption follows from that by detailed balance. “At once” marks a constant over kT/h, about 10¹³ s⁻¹, where this theory fails and no spread is given. A reaction's rate is how fast an unreacted site is converted for good, if that were its only reaction. A product can fall back until its by-product leaves, or until a further step uses it up, which is assumed to take a second. Only the time that a site spends unreacted is counted, so a rate can exceed that step's. The rate includes the wait for a molecule, so it can't exceed the collisions, and methods that all reach that limit may still differ on the barrier. Tunnelling, other conformers and a weakly bound molecule's free gliding are left out, so the spread isn't the whole error. These are single steps on an ideal face, and not rates of growth.", "celsius": [150, 250, 350], "pressures_Pa": {"precursor": 10, "co-reactant": 100}}, "surfaces": {"H-terminated Si": {"is": "Si(100)-(2×1), with one H on each dimer atom", "note": "This is the flat monohydride, whereas a wafer that was last cleaned in HF is rougher and richer in H.", "slab's_band_edges_from_the_vacuum_eV": {"r²SCAN+rVV10": {"highest_filled": -5.24, "lowest_empty": -3.56}, "HSE06-D3(BJ)": {"highest_filled": -5.49, "lowest_empty": -3.37}}}, "SiO₂": {"is": "amorphous SiO₂ with 4.1 OH per nm²", "note": "This is one patch of 1.5 nm² of one glass, whose sites differ from each other and from other patches'. It has strained small rings, and hollows about 5 Å deep.", "slab's_band_edges_from_the_vacuum_eV": {"r²SCAN+rVV10": {"highest_filled": -8.15, "lowest_empty": -1.93}, "HSE06-D3(BJ)": {"highest_filled": -9.09, "lowest_empty": -1.75}}}}, "precursor_on_the_clean_surfaces": {"H-terminated Si": {"cell": "1.18 nm², 80 atoms before the gas, 2×2 k-points and 510 eV", "whole_molecule": {"held_by": "no bond or hydrogen bond, going by distances", "shortest_distances_Å": {"its Ni to the face's H": 3.28}, "binding_energy_eV": {"r²SCAN+rVV10": -0.49, "rev-vdW-DF2": -0.48, "optB88-vdW": -0.65, "HSE06-D3(BJ)": -0.6, "spread": "0.17 eV (35%)"}, "vibrations": "calculated", "desorption": {"log10_prefactor_per_second_at_250_C": 16.1, "log10_rate_constant_per_second": {"r²SCAN+rVV10": [11.4, 12.3, 12.9], "rev-vdW-DF2": [11.6, 12.5, 13.0], "optB88-vdW": [9.6, 10.9, 11.7], "HSE06-D3(BJ)": [10.2, 11.3, 12.1], "spread": [2.0, 1.6, 1.3]}}}, "fastest_reaction_by_r²SCAN+rVV10_at_250_C": {"equation": "Si–H* + NiCp₂ → Si–Ni(C₅H₅)* + CpH", "doubts": ["Some of these results are doubtful; see the notes after them."], "sort": "exchange of its C₅H₅ with the face's Si–H", "lengths_at_its_top_Å": {"Si–H, parting": 2.47, "H–C, forming": 1.54, "Ni–Si, forming": 2.26}, "barrier_eV": {"r²SCAN+rVV10": 0.78, "rev-vdW-DF2": 0.71, "optB88-vdW": 0.68, "HSE06-D3(BJ)": 1.2, "spread": "0.52 eV (67%)"}, "top_eV": {"r²SCAN+rVV10": 0.29, "rev-vdW-DF2": 0.23, "optB88-vdW": 0.04, "HSE06-D3(BJ)": 0.6, "spread": "0.56 eV (193%)"}, "reaction_energy_with_the_by_product_in_the_gas_eV": {"r²SCAN+rVV10": -0.03, "rev-vdW-DF2": -0.45, "optB88-vdW": -0.42, "HSE06-D3(BJ)": 0.3, "spread": "0.75 eV"}, "desorption_barrier_of_the_by_product_eV": "The products lie under 0.1 eV higher apart than where the path ended, which may be a strained state.", "vibrations": "calculated", "log10_prefactor_per_second_at_250_C": 11.3, "notes_on_the_results": {"doubts": ["The total spin changes on its way, and that crossing wasn't calculated."]}}, "log10_rate_of_the_fastest_reaction_per_site_per_second": {"r²SCAN+rVV10": [-5.2, -4.4, -3.8], "rev-vdW-DF2": [-4.6, -3.9, -3.3], "optB88-vdW": [-2.2, -1.9, -1.7], "HSE06-D3(BJ)": [-9.0, -7.4, -6.3], "spread": [6.8, 5.5, 4.6]}, "other_reactions": [{"equation": "NiCp₂ → NiC₁₀H₁₀*, with new covalent bonds", "doubts": ["Some of these results are doubtful; see the notes after them."], "r²SCAN+rVV10": {"top_eV": 1.26, "reaction_energy_eV": -0.82}, "notes_on_the_results": {"doubts": ["The total spin changes on its way, and that crossing wasn't calculated."]}}]}, "SiO₂": {"cell": "1.45 nm², 101 atoms before the gas, 1×1 k-points and 540 eV", "whole_molecule": {"held_by": "no bond or hydrogen bond, going by distances", "shortest_distances_Å": {"its C to the face's H": 2.17}, "bader_charge_of_the_bound_molecule_e": 0.06, "binding_energy_eV": {"r²SCAN+rVV10": -0.85, "rev-vdW-DF2": -0.77, "optB88-vdW": -1.04, "HSE06-D3(BJ)": -0.94, "ωB97M-V": -0.88, "spread": "0.27 eV (32%)"}, "vibrations": "calculated", "desorption": {"log10_prefactor_per_second_at_250_C": 16.3, "log10_rate_constant_per_second": {"r²SCAN+rVV10": [7.5, 9.2, 10.3], "rev-vdW-DF2": [8.5, 10.0, 11.0], "optB88-vdW": [5.3, 7.4, 8.8], "HSE06-D3(BJ)": [6.5, 8.4, 9.7], "ωB97M-V": [7.2, 8.9, 10.1], "spread": [3.2, 2.6, 2.2]}}}, "fastest_reaction_by_r²SCAN+rVV10_at_250_C": {"equation": "O–H* + NiCp₂ → O–Ni(C₅H₅)* + CpH", "sort": "exchange of its C₅H₅ with the face's O–H", "lengths_at_its_top_Å": {"O–H, parting": 1.32, "H–C, forming": 1.31, "Ni–O, forming": 1.97}, "barrier_eV": {"r²SCAN+rVV10": 1.06, "rev-vdW-DF2": 1.05, "optB88-vdW": 1.04, "HSE06-D3(BJ)": 1.08, "spread": "0.04 eV (4%)"}, "top_eV": {"r²SCAN+rVV10": 0.21, "rev-vdW-DF2": 0.28, "optB88-vdW": 0.0, "HSE06-D3(BJ)": 0.14, "spread": "0.28 eV (133%)"}, "reaction_energy_with_the_by_product_in_the_gas_eV": {"r²SCAN+rVV10": 0.47, "rev-vdW-DF2": 0.4, "optB88-vdW": 0.2, "HSE06-D3(BJ)": 0.28, "spread": "0.27 eV (57%)"}, "the_same_with_the_product_settled_to_a_lower_form_which_the_rates_do_not_use_eV": {"r²SCAN+rVV10": 0.27, "rev-vdW-DF2": 0.2, "optB88-vdW": -0.03, "HSE06-D3(BJ)": 0.05, "spread": "0.30 eV (111%)"}, "desorption_barrier_of_the_by_product_eV": {"r²SCAN+rVV10": 0.8, "rev-vdW-DF2": 0.71, "optB88-vdW": 0.88, "HSE06-D3(BJ)": 0.71, "spread": "0.17 eV (21%)"}, "vibrations": "calculated", "log10_prefactor_per_second_at_250_C": 12.4}, "log10_rate_of_the_fastest_reaction_per_site_per_second": {"r²SCAN+rVV10": [-2.0, -1.5, -1.3], "rev-vdW-DF2": [-2.8, -2.2, -1.8], "optB88-vdW": [0.6, 0.5, 0.5], "HSE06-D3(BJ)": [-1.1, -0.9, -0.7], "spread": [3.4, 2.7, 2.3]}}}, "co_reactant_on_the_clean_surface": {"H-terminated Si": {"cell": "1.18 nm², 80 atoms before the gas, 2×2 k-points and 510 eV", "whole_molecule": {"held_by": "no bond or hydrogen bond, going by distances", "shortest_distances_Å": {"its H to the face's H": 2.64}, "binding_energy_eV": {"r²SCAN+rVV10": -0.04, "rev-vdW-DF2": -0.05, "optB88-vdW": -0.07, "HSE06-D3(BJ)": -0.08, "ωB97M-V": -0.08, "spread": "0.04 eV"}, "vibrations": "calculated", "desorption": {"log10_prefactor_per_second_at_250_C": 12.4, "log10_rate_constant_per_second": {"r²SCAN+rVV10": ["at once", 12.9, 12.8], "rev-vdW-DF2": [12.8, 12.8, 12.7], "optB88-vdW": [12.6, 12.6, 12.6], "HSE06-D3(BJ)": [12.5, 12.5, 12.4], "ωB97M-V": [12.5, 12.5, 12.5], "spread": [null, 0.4, 0.4]}}}, "fastest_reaction_by_r²SCAN+rVV10_at_250_C": {"equation": "H₂ → H* + H*, opening one of the face's Si–Si bonds", "sort": "scission of its H–H bond", "lengths_at_its_top_Å": {"H–H, parting": 0.88, "Si–Si, parting": 3.15, "H–Si, forming": 1.79}, "barrier_eV": {"r²SCAN+rVV10": 2.54, "rev-vdW-DF2": 2.47, "optB88-vdW": 2.51, "HSE06-D3(BJ)": 2.5, "ωB97M-V": 2.72, "spread": "0.25 eV (10%)"}, "top_eV": {"r²SCAN+rVV10": 2.5, "rev-vdW-DF2": 2.42, "optB88-vdW": 2.44, "HSE06-D3(BJ)": 2.42, "ωB97M-V": 2.64, "spread": "0.22 eV (9%)"}, "reaction_energy_eV": {"r²SCAN+rVV10": -0.21, "rev-vdW-DF2": -0.17, "optB88-vdW": -0.25, "HSE06-D3(BJ)": -0.23, "ωB97M-V": -0.33, "spread": "0.16 eV (76%)"}, "vibrations": "calculated", "log10_prefactor_per_second_at_250_C": 10.6}, "log10_rate_of_the_fastest_reaction_per_site_per_second": {"r²SCAN+rVV10": [-25.9, -20.1, -16.2], "rev-vdW-DF2": [-24.8, -19.3, -15.5], "optB88-vdW": [-25.2, -19.5, -15.7], "HSE06-D3(BJ)": [-24.8, -19.3, -15.5], "ωB97M-V": [-27.5, -21.5, -17.3], "spread": [2.7, 2.2, 1.8]}}}, "comparison": {"about": "These are calculated steps on ideal slabs, and no forecast of whether or where a film grows, even where the methods agree. A rule that we built on such steps called 22 of 50 published cases of selective deposition rightly (44%), where always saying “no selectivity” gets 25. What follows comes from the same states as the rates above. The precursor's uptake is how often an empty site gains it for at least a second. Where the bound molecule stays that long, every collision is assumed to count, less any that a calculated saddle before that state turns back. Otherwise it's the collisions times the chance of its likeliest reaction that leaves its central atom there. It has a range where a product can fall back or carry that atom off, or where the whole molecule, if it ignored its neighbours, would fill most sites but leaves within a second, as the further step that uses that state up takes a second or no time. Where r²SCAN+rVV10 has a by-product leave within that second, its calculated exit is the further step, and gives no range.", "log10_of_the_precursor's_uptake_on_H-terminated Si_over_that_on_SiO₂": {"r²SCAN+rVV10": [-3.3, -2.8, -2.5], "rev-vdW-DF2": [-1.8, -1.6, -1.5], "optB88-vdW": [-2.8, -2.5, -2.2], "HSE06-D3(BJ)": [-7.9, -6.5, -5.6], "spread": [6.1, 4.9, 4.1]}, "at_250_C": "By r²SCAN+rVV10, on H-terminated Si the precursor is taken up by reacting (Si–H* + NiCp₂ → Si–Ni(C₅H₅)* + CpH), at about 10^-4 s⁻¹. On SiO₂ the precursor is taken up by reacting (O–H* + NiCp₂ → O–Ni(C₅H₅)* + CpH), at about 10^-2 s⁻¹. Its calculated uptake is at least tenfold faster on SiO₂ by all 4 methods."}, "run_times": {"about": "Measured hours of all the calculations that this pair draws on, most of which other records share. A card is a GPU.", "programs": ["dft", "dft", "PET-MAD-S 1.6.0", "simple-dftd3 1.7"], "r²SCAN+rVV10": {"core_hours": 822.94}, "rev-vdW-DF2": {"core_hours": 13.46}, "optB88-vdW": {"core_hours": 11.8}, "HSE06-D3(BJ)": {"core_hours": 43.5, "card_hours": 0.03}, "ωB97M-V": {"core_hours": 14.74, "card_hours": 0.06}, "searches, and other runs": {"core_hours": 122.62, "card_hours": 0.14}}}